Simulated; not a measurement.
{"property": "binding of a point defect to a dislocation", "host": "ZnO", "host_structure": "wurtzite", "dislocation": "threading mixed (a+c) dislocation", "burgers_vector": "1/3⟨11-23⟩, 6.13 Å long", "line": "[0001]", "glide_plane": "{1-100}", "form": "a bonding from a further search", "defect": "Ga in place of Zn", "series": ["Substitutes for Zn, and its vacancy, at the threading mixed (a+c) dislocation in ZnO, by defect", "Ga in place of Zn at the dislocations of ZnO, by dislocation"], "definition": "The defect's energy in the perfect crystal less that at its best place found at the core, each over the same cell without it, so that a positive value means attraction. The defect is defined by the atoms added and removed, and may take any shape. The main value has the Fermi level at the middle of each method's own gap, and on each side the charge that HSE06 makes stable there, among those found. The cores' own bands keep their filling.", "cell": "A periodic cell of 672 atoms, 10.4 Å long along the line, has two straight dislocations of opposite sign. Each lies 17 Å from the nearest other, and the cell was strained to cancel its mean stress, except along the line. One dislocation takes the defect.", "method": "Plane-wave PAW DFT in our DFT code, at 0 K, with no vibrations or spin–orbit coupling. Every run has a cutoff of 330 eV (the middle of its fade, and below the program's default for many elements) and Gaussian smearing of 0.01 eV. r²SCAN relaxed the structures, at its own lattice. The values in HSE06 and a dielectric-dependent r²SCAN hybrid (23.0% exact exchange, which is 1/ε∞ in r²SCAN) are single points on those. Each supercell's energy follows our DFT code's search for lower electronic states, magnetic ones included. The reference is a perfect supercell of 672 atoms with the same length along the line. Forces are under 0.02 eV/Å, at the k-point (¼, ¼, ¼). Charged cells have Kumagai and Oba's correction, with r²SCAN's static permittivity (a mean of 9.1), and the two cells are aligned by the potential at the atoms farthest from the cores. A charge counts only where our own test finds its carriers bound to the defect, and not spread through the cell or along a core. A carrier that only a hybrid's own relaxation would trap is missed.", "search": "At the core the learned potential PET-MAD made 65 relaxations, from unlike sites and from random leaps. At each charge of the main search another learned potential relaxed 45 starts. DFT relaxed 15 structures: the lowest of those and some sites picked for their strain or bonding, and at other charges its own lowest and some with a bond opened. The perfect crystal was searched likewise, with 3 in DFT.", "known_errors": "This kind of calculation missed its small check against measurements. In Si, r²SCAN binds neutral O 44% and neutral B 90% more strongly than measured, and neutral Au 53% more weakly, though measurements average over sites. A weaker check of sites, mostly against images of nitride alloys, passed with 9 of 10: in eight cases in GaN, AlN and diamond (four from one experiment) r²SCAN puts the solute on the observed side of the core, as its size alone would, and in GaN it picks the dislocation that gathers more Al, but not the one that gathers more Mg. Binding energies in other hosts, and the charge levels, are unchecked. In 15 repeats, a cell with 1.8 times the atoms changed r²SCAN's binding by 0.025 eV (3%) on average, and by up to 0.08 eV (20%) for a charged dopant in GaAs. In 5, a longer line changed it by 0.016 eV (1%) on average. In 29 random cases, two searches from different seeds, one twice as wide and neither with exchanges of atoms, gave main values within 0.05 eV in 25. For a vacancy and an interstitial in SiC they differed by 0.6 and 0.7 eV (19 and 66%). In 6 cases the energy at some charge differed by over 0.1 eV, so the other charges and the levels are less sure. On 67 bindings in 14 semiconductors, r²SCAN in VASP differed by 0.024 eV (2%) on average, and at most by 0.18 eV (43%), for Cu in InP. That leaves out five in which VASP ended in another spin state, and those in which it gave no value. In 58 tests of r²SCAN, PBEsol and RPBE on small cells, these settings gave forces within 0.5% of those at 600 eV with the default cores.", "doubts": ["Some of these results are doubtful; see the notes after them."], "charge": {"at_the_core": 1, "in_the_perfect_crystal": 1}, "binding_energy_eV": {"dielectric-dependent r²SCAN hybrid": 0.35}, "second_code": {"about": "r²SCAN single points on the same structures and k-points, in VASP at 520 eV with its own PAW files and from the same starting moments, with the charge +1 on both sides.", "binding_eV": {"VASP": 0.33}}, "by_charge": {"+1": {"r²SCAN at the core": "4 O at 1.81–1.87 Å, 0.0 μB", "r²SCAN in the perfect crystal": "4 O at 1.87 Å, 0.0 μB"}, "0": {"r²SCAN at the core": "leaves electrons in a band", "r²SCAN in the perfect crystal": "leaves electrons in a band"}, "−1": {"r²SCAN at the core": "leaves electrons in a band", "r²SCAN in the perfect crystal": "leaves electrons in a band"}}, "charge_levels": {"about": "Transitions between the charges that count, in eV above the perfect crystal's valence edge, so with no shallow, hydrogen-like ones. HSE06 has only the charges that r²SCAN makes stable, or nearly so, in or near its gap, at the core or in the crystal. The core's are given only within the window in which the clean core stays neutral, as judged by the clean array's bands and by opening or forming a bond to trap two carriers, with like trials of one. Here it's narrowed by a deeper trap, which separate runs found by relaxing a guest's charged form without the guest.", "r²SCAN": {"crystal's_gap": 1.26, "in_the_perfect_crystal": "none found", "window": [0.11, 1.19], "at_the_core": "none found"}, "HSE06": {"crystal's_gap": 2.54, "in_the_perfect_crystal": "none found", "window": [0.33, 2.45], "at_the_core": "none found"}}, "by_place": {"about": "r²SCAN's binding at each unlike place that it relaxed, with the charge +1 there and in the perfect crystal.", "columns": ["x from the core's middle (Å)", "y", "the clean site's volume (% over the crystal's)", "nearest atoms", "binding (eV)"], "rows": [[-1.1, 4.2, -6.5, "4 O at 1.81–1.87 Å"], [1.3, -1.2, 0.6, "4 O at 1.80–1.90 Å", 0.22], [-1.8, -2.3, 0.4, "4 O at 1.83–1.89 Å", 0.16], [-0.4, 0.9, -8.4, "5 O at 1.88–2.14 Å", 0.15], [-3.5, -1.4, -2.3, "4 O at 1.86–1.89 Å", 0.11], [8.6, -10.0, 0.2, "4 O at 1.86–1.87 Å", 0.0, "between the dislocations"], [0.5, 3.2, 5.8, "4 O at 1.82–1.91 Å", -0.1], [0.5, -5.0, 7.2, "4 O at 1.89–1.92 Å", -0.27]]}, "structures_in_r²SCAN": {"about": "Of the main states. Atoms are given in Å from the guest, with z along the line, and at the core y normal to {1-100}. The crystal's nearest neighbours are 1.97 Å apart. A Löwdin charge depends on its basis, and suits only a comparison of the two places.", "clean_core": {"period_ang": 5.21, "in_5.21_ang_of_line": {"rings_of_3_4_5_or_7_atoms": {"4": 2}, "atoms_without_their_four_usual_neighbours": {"Zn bonded to 3 O": 1, "Zn bonded to 5 O": 1}}, "shortest_and_longest_bonds_ang": {"Zn–O": [1.88, 2.33]}, "least_and_greatest_bond_angle_deg": [82, 165]}, "at_the_core": {"ang_from_the_core's_middle": 4.3, "side": "the extra half-plane's (compressed)", "clean_site's_Voronoi_volume_percent_over_the_crystal's": -6.5, "clean_site's_neighbours": {"O": 4}, "electron's_potential_energy_at_the_clean_site_over_the_far_atoms'_eV": -0.1, "nearest_atoms": "4 O at 1.81–1.87 Å", "ang_off_its_site": 0.13, "host_atoms_that_moved_over_0.3_bonds": 0, "Lowdin_charge_e": 0.85, "moment_added_to_the_cell_muB": 0.0, "charge_correction_eV": 0.04, "atoms": ["Ga 0.00 0.00 0.00", "O 1.35 -0.88 -0.83", "O -1.56 -0.98 -0.21", "O -0.16 1.72 -0.68", "O -0.06 0.02 1.87", "Zn -1.52 -0.96 -2.23", "Zn 1.67 -0.77 2.33", "Zn -1.14 -2.70 0.81", "Zn 1.55 2.74 -0.35", "Zn 3.10 -0.02 -0.71", "Zn -0.03 1.90 2.56", "Zn -3.14 -0.02 0.51", "O 2.96 0.06 1.25", "O -0.02 -0.11 -3.22", "Zn -1.68 2.75 0.14", "Zn -0.03 1.78 -2.71", "Zn 1.63 -1.06 -2.78", "O 1.43 2.76 1.60", "Zn -1.48 -0.90 3.07", "O 0.56 -3.48 0.34"]}, "in_the_perfect_crystal": {"nearest_atoms": "4 O at 1.87 Å", "ang_off_its_site": 0.03, "host_atoms_that_moved_over_0.3_bonds": 0, "Lowdin_charge_e": 0.91, "moment_added_to_the_cell_muB": 0.0, "charge_correction_eV": 0.06, "atoms": ["Ga 0.00 0.00 0.00", "O -1.53 -0.88 -0.60", "O 0.00 1.77 -0.60", "O 1.53 -0.88 -0.60", "O 0.00 0.00 1.87", "O 0.00 0.00 -3.21", "Zn -1.64 -0.95 2.62", "Zn 0.00 1.89 2.62", "Zn 1.64 -0.95 2.62", "Zn 1.63 -0.94 -2.63", "Zn -1.63 -0.94 -2.63", "Zn 0.00 1.88 -2.63", "Zn -1.64 2.82 0.00", "Zn -3.26 0.01 0.00", "Zn 1.62 -2.83 0.00", "Zn 1.64 2.82 0.00", "Zn 3.26 0.01 0.00", "Zn -1.62 -2.83 0.00"]}}, "notes_on_the_results": {"doubts": ["Atoms over two bonds from the defect moved by up to 0.5 Å, so the core has shifted or been rebuilt, and the value holds for one defect in each 10 Å of line."]}, "run_times": ["r²SCAN relaxation of the host alone in the dipole's cell, with a search for lower electronic states, in our DFT code (672 atoms): 1,126 s on 32 vCPUs (AMD EPYC).", "a search of a defect's sites and shapes, with the learned potential PET-MAD, 2 runs (672 atoms): 197 to 299 s each on 16 vCPUs (AMD EPYC, Intel Xeon).", "r²SCAN relaxation of the defect in the dipole's cell, with a search for lower electronic states, in our DFT code, 15 runs (672 atoms): 37 to 49 s each on one H100.", "relaxations with a learned potential, and not DFT, 6 runs (672 atoms): 4 to 14 s each on one shared H100.", "r²SCAN relaxation of the host after the guest has left, in the dipole's cell, with a search for lower electronic states, in our DFT code (672 atoms): 44 s on one H100.", "HSE06 single point of the defect in the dipole's cell, with a search for lower electronic states, in our DFT code (672 atoms): 86 s on one H100.", "HSE06 single point of the host alone in the dipole's cell, with a search for lower electronic states, in our DFT code (672 atoms): 87 s on one H100.", "r²SCAN relaxation of carriers that the clean core traps, in the dipole's cell, with a search for lower electronic states, in our DFT code, 6 runs (672 atoms): 1,038 to 6,710 s each on 32 vCPUs (AMD EPYC, Intel Xeon).", "dielectric-dependent r²SCAN hybrid single point of the defect in the dipole's cell, with a search for lower electronic states, in our DFT code (672 atoms): 110 s on one H100.", "dielectric-dependent r²SCAN hybrid single point of the host alone in the dipole's cell, with a search for lower electronic states, in our DFT code (672 atoms): 110 s on one H100.", "r²SCAN relaxation of the host alone in the perfect supercell, with a search for lower electronic states, in our DFT code (672 atoms): 620 s on 32 vCPUs (AMD EPYC).", "r²SCAN relaxation of the defect in the perfect supercell, with a search for lower electronic states, in our DFT code, 3 runs (672 atoms): 37 to 46 s each on one H100.", "HSE06 single point of the defect in the perfect supercell, with a search for lower electronic states, in our DFT code (672 atoms): 84 s on one H100.", "HSE06 single point of the host alone in the perfect supercell, with a search for lower electronic states, in our DFT code (672 atoms): 86 s on one H200.", "dielectric-dependent r²SCAN hybrid single point of the defect in the perfect supercell, with a search for lower electronic states, in our DFT code (672 atoms): 110 s on one H100.", "dielectric-dependent r²SCAN hybrid single point of the host alone in the perfect supercell, with a search for lower electronic states, in our DFT code (672 atoms): 106 s on one H200."]}